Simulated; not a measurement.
{"formula": "Ca2ZnGa6", "space_group": "C2/m", "property": "optical response and colour of a metal", "method": {"name": "r²SCAN", "program": "dft", "known_error": "In our tests on 21 metals, its reflectance near 633 nm missed the measured one by 4 percentage points in the median, but by 19 to 28 in copper, TiN and AuAl₂, and in an earlier test by 38 in VN."}, "notes": ["The spectrum is that of independent particles, without local fields or spin–orbit coupling. The free electrons' damping isn't calculated, but taken as 0.1 eV. The transitions between bands are smeared by 0.1 eV, and their lifetimes, which would smooth peaks and dips, are left out.", "A reflectance is a flat surface's at normal incidence, and the colour is that of its mirror reflection in daylight. They and ε are means over polarisations. The film is free-standing and has that mean ε, and the sunlight is AM1.5G. The sphere is far smaller than the wavelength, and a value for a range is a mean over photon energy.", "The lowest plasmon is taken as the first energy at which ε₁ rises through zero with an ε₂ under 2, or under 5 if that zero is sharp. The strongest peak of energy loss can lie far higher. Over 8 eV ε₁ often grazes zero, so the plasmon can be many eV wide, and another zero could have counted. Its energy hasn't been tested against measurement."], "structure": {"cell": {"a": 10.196, "b": 5.89, "c": 6.126, "beta": 106.37}, "sites": [["Ca", "4i", 0.3529, 0, 0.1483], ["Zn", "2a", 0, 0, 0], ["Ga", "4i", 0.1181, 0, 0.673], ["Ga", "8j", 0.1364, 0.2756, 0.335]], "relaxed_in": "r²SCAN", "starting_structure": "a calculated one from the Alexandria database"}, "values": {"unscreened_plasma_energy_of_free_electrons_eV": 5.53, "least_unscreened_plasma_energy_over_polarisations_eV": 4.69, "polarisation_of_plasmon_and_onset": "in the direction in which the crystal conducts best", "lowest_plasmon_eV": 13.18, "interband_onset_eV": null, "reflectance_percent": {"450 nm": 66, "550 nm": 67, "633 nm": 67, "650 nm": 67}, "permittivity_at_633_nm": {"ε1": -12, "ε2": 29}, "interband_ε2": {"0.5 eV": 69, "0.75 eV": 68, "1 eV": 53, "1.25 eV": 38, "1.5 eV": 34, "2 eV": 27, "3 eV": 16, "5 eV": 4.9}, "plasmonic_quality_−ε1/ε2_at_633_nm": 0.43, "colour_CIELAB": {"L*": 86, "a*": 1, "b*": 1, "C*": 1}, "sunlight_absorbed_by_an_opaque_piece_percent": 30, "daylight_through_a_10_nm_film_percent": 17, "width_of_hyperbolic_range_eV": 0.0, "absorption_of_a_small_sphere_in_water_um2_per_um3": {"400 to 700 nm": 11, "700 to 1350 nm": 3.6}, "mean_interband_ε2_from_800_to_2500_nm": 52}, "ground_state": {"method": "r²SCAN", "program": "dft", "energy_above_hull_meV_per_atom": 113, "magnetic_order": "none"}, "notes_on_the_results": {"notes": ["The free electrons' plasma energy is 5.53 eV (6.0 along b, 5.8 along a and 4.7 perpendicular to the ab plane). The plasmon is given for light polarised in the direction in which the crystal conducts best. With the transitions between bands, the lowest plasmon lies at 13.18 eV, where that polarisation's ε₁ rises through zero and ε₂, with the free electrons' part, is 0.18.", "For light polarised in the direction in which the crystal conducts best, the ε₂ of the transitions between bands is already over 1 at 0.3 eV, the lowest energy that is looked at, so no onset is given. A clear window, in which it stays under 1 just above the plasmon, is looked for only where the plasmon lies under 5 eV.", "At 633 nm, by axis, ε is −22 + 30i along b, −17 + 31i at 8° from a and 1.7 + 25i nearly perpendicular to the ab plane. Depending on the polarisation, the reflectance runs from 56 to 75%, a contrast of 18 points by the unrounded values.", "The absorption of a small sphere of it in water has no strong, clear peak between 0.5 and 5 eV, but rises to 83 μm² per μm³ by 5 eV. The sphere's plasmon needs ε₁ near −3.5 and a small ε₂.", "From 1.62 eV to 2.11 eV, ε₁ is negative for one polarisation and positive for another, and that is the widest of several such stretches. But to count as hyperbolic it has to be larger in size than ε₂ in both, and no such range is 0.05 eV wide. Within that stretch it comes nearest at 1.92 eV, where ε is −21 + 32i along b and 1.7 + 25i nearly perpendicular to the ab plane."]}, "run_times": {"this_property": ["r²SCAN single point with independent-particle optics (9 atoms, 384 k-points, 119 bands, k·p interpolation between the k-points): 77 s on 16 vCPUs (AMD EPYC)."]}}